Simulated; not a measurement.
{"formula": "AgPdAuF6", "space_group": "P4_2nm", "property": "surface energy and band edges", "of": {"face": "(1 1 0)", "termination": "F, with 2 F at 0.63 Å beneath it as cut"}, "method": {"name": "r²SCAN on a slab, with HSE06 for the band edges that are marked so", "program": "dft", "known_error": "In our tests on ten faces, ionisation energies were on average 0.4 eV off in HSE06 and 0.8 in r²SCAN, and up to 1.1 and 1.7 too low (MgO), and seven faces' affinities 0.3 and 0.4 eV off on average, and up to 0.9 and 1.2; the surface energy is untested."}, "notes": ["The cut isn't flat, but goes round some atoms.", "The cut breaks 5.3 Ag–F (2.29 to 2.38 Å) and 5.3 Au–F (2.26 to 2.37 Å) bonds per nm², for the two new faces together.", "The slab is bare and stoichiometric. A learned potential (PET-OMat) chose its cut and starting positions, from which r²SCAN relaxed it, with its middle held. A reconstruction may have been missed.", "The remaining notes are on the crystal's structure and ground state.", "r²SCAN puts Cu's and Ag's filled d levels too high, so such a compound's gap is typically 1 to 2 eV too narrow, and can close.", "With spin–orbit coupling a gap in r²SCAN is usually too narrow, so it needn't be nearer the real one than the gap without."], "caution": "Some of these results are doubtful; see the notes after them.", "values": {"surface_energy_J_per_m2": 0.29, "ionisation_energy_eV": 7.29, "electron_affinity_eV": 6.72, "ionisation_energy_hse06_eV": 7.75, "electron_affinity_hse06_eV": 6.52, "gap_at_face_eV": 0.57, "tensile_surface_stress_averaged_over_directions_N_per_m": 1.0, "outer_atoms_move_out_from_slab_middle_A": {"F": 0.04}}, "structure": {"cell": {"a": 5.067, "c": 10.548}, "sites": [["Ag", "2a", 0, 0, 0], ["Pd", "2a", 0, 0, 0.3348], ["Au", "2a", 0, 0, 0.6713], ["F", "4c", 0.1831, 0.1831, 0.475], ["F", "4c", 0.1873, 0.1873, 0.1959], ["F", "4c", 0.2267, 0.2267, 0.8346]], "relaxed_in": "r²SCAN", "starting_structure": "a calculated one from the Alexandria database", "slab": {"atoms": 90, "thickness_A": 17.9, "surface_cell": {"a": 7.17, "b": 10.55, "gamma": 90.0}}}, "ground_state": {"method": "r²SCAN", "program": "dft", "energy_above_hull_meV_per_atom": 100, "magnetic_order": "none"}, "notes_on_the_results": {"notes": ["The values leave out spin–orbit coupling, which takes the crystal's gap from 0.57 to 0.46 eV, and can move both band edges.", "Another cut of this face, which the learned potential puts about as low or lower, wasn't calculated to the end or failed a check."]}, "run_times": {"this_property": ["The learned potential PET-OMat, first guess at the structure, which DFT may not use (18 atoms): 9 s on 4 vCPUs (AMD EPYC).", "The learned potential PET-OMat, screening and relaxations of candidate slabs, 4 runs (at most 128 atoms): from 95 s (1 face) to 7.7 min (13 faces) on 16 vCPUs (AMD EPYC), summing to 16 min.", "r²SCAN single point, 14 runs: from 26 s (54 atoms, 6 k-points, cell with vacuum) to 6.6 min (72 atoms, 66 k-points, cell with vacuum) on 16 vCPUs (Intel Xeon), summing to 31 min.", "r²SCAN single point, 3 runs (18 atoms): from 47 s to 79 s (both of those: 144 k-points) on 4 vCPUs (Intel Xeon), summing to 3.3 min.", "r²SCAN relaxation in a fixed cell, 9 runs (cell with vacuum): from 74 s (54 atoms, 12 k-points, 7 steps) to 4.7 min (54 atoms, 24 k-points, 6 steps) on 16 vCPUs (Intel Xeon), summing to 28 min.", "r²SCAN single point with band energies, 2 runs (90 atoms, cell with vacuum): 3.0 min (12 k-points, bands at 14 k-points) and 7.5 min (18 k-points, bands at 18 k-points) on 16 vCPUs (Intel Xeon).", "r²SCAN single point with band energies (18 atoms, 64 k-points, bands at 1 k-point): 27 s on 4 vCPUs (Intel Xeon).", "HSE06 single point, 4 runs: from 32 s (18 atoms, 64 k-points) to 5.7 min (54 atoms, 8 k-points, cell with vacuum) on 16 vCPUs, summing to 14 min.", "Together these used 27 vCPU-hours.", "These runs were for 5 cuts of its faces together."]}}